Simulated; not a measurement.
{"formula": "CuAu6Al", "space_group": "Cmmm", "property": "optical response and colour of a metal", "method": {"name": "r²SCAN", "program": "dft", "known_error": "In our tests on 21 metals, its reflectance near 633 nm missed the measured one by 4 percentage points in the median, but by 19 to 28 in copper, TiN and AuAl₂, and in an earlier test by 38 in VN."}, "notes": ["The spectrum is that of independent particles, without local fields or spin–orbit coupling. The free electrons' damping isn't calculated, but taken as 0.1 eV. The transitions between bands are smeared by 0.1 eV, and their lifetimes, which would smooth peaks and dips, are left out.", "A reflectance is a flat surface's at normal incidence, and the colour is that of its mirror reflection in daylight. They and ε are means over polarisations. The film is free-standing and has that mean ε, and the sunlight is AM1.5G. The sphere is far smaller than the wavelength, and a value for a range is a mean over photon energy.", "r²SCAN puts the filled d bands of Au too high, so any transitions from them begin too low, in a true metal by some tenths of an eV.", "The lowest plasmon is taken as the first energy at which ε₁ rises through zero with an ε₂ under 2, or under 5 if that zero is sharp."], "values": {"unscreened_plasma_energy_of_free_electrons_eV": 7.11, "least_unscreened_plasma_energy_over_polarisations_eV": 6.2, "polarisation_of_plasmon_and_onset": "along c", "lowest_plasmon_eV": null, "interband_onset_eV": null, "reflectance_percent": {"450 nm": 52, "550 nm": 66, "633 nm": 71, "650 nm": 73}, "permittivity_at_633_nm": {"ε1": -12, "ε2": 11}, "interband_ε2": {"0.5 eV": 77, "0.75 eV": 66, "1 eV": 43, "1.25 eV": 17, "1.5 eV": 9.4, "2 eV": 10, "3 eV": 8.1, "5 eV": 5.3}, "plasmonic_quality_−ε1/ε2_at_633_nm": 1.1, "colour_CIELAB": {"L*": 85, "a*": 0, "b*": 12, "C*": 12}, "sunlight_absorbed_by_an_opaque_piece_percent": 24, "daylight_through_a_10_nm_film_percent": 38, "width_of_hyperbolic_range_eV": 0.0, "absorption_of_a_small_sphere_in_water_um2_per_um3": {"400 to 700 nm": 26, "700 to 1350 nm": 2.1}, "mean_interband_ε2_from_800_to_2500_nm": 40}, "structure": {"cell": {"a": 7.824, "b": 7.832, "c": 4.318}, "sites": [["Cu", "2a", 0, 0, 0], ["Au", "4e", 0.25, 0.25, 0], ["Au", "4h", 0.3081, 0, 0.5], ["Au", "4j", 0, 0.1904, 0.5], ["Al", "2b", 0.5, 0, 0]], "relaxed_in": "r²SCAN", "starting_structure": "a calculated one from the Alexandria database"}, "ground_state": {"method": "r²SCAN", "program": "dft", "energy_above_hull_meV_per_atom": 48, "magnetic_order": "none"}, "notes_on_the_results": {"notes": ["The free electrons' plasma energy is 7.11 eV (6.7 along a, 6.2 along b and 8.3 along c). The plasmon is given for light polarised along c, where the crystal conducts best. That polarisation's ε₁ first rises through zero at 6.94 eV, but with an ε₂ of 4.2 that is too damped to count as a plasmon. With such a loss a zero counts only if its width is under a fifth of its energy, and this one's width is more than that energy. That polarisation has no plasmon up to 22 eV.", "For light polarised along c, the ε₂ of the transitions between bands is already over 1 at 0.3 eV, the lowest energy that is looked at, so no onset is given.", "The absorption of a small sphere of it in water has no strong, clear peak between 0.5 and 5 eV, but rises to 76 μm² per μm³ by 5 eV. The sphere's plasmon needs ε₁ near −3.5 and a small ε₂.", "From 5.51 eV to 6.93 eV, ε₁ is negative for one polarisation and positive for another, and that is the widest of several such stretches. But to count as hyperbolic it has to be larger in size than ε₂ in both, and no such range is 0.05 eV wide. Within that stretch it comes nearest at 6.00 eV, where ε is 0.35 + 4.6i along a, −0.05 + 4.4i along b and −0.21 + 4.9i along c.", "The remaining notes are on the crystal's structure and ground state.", "The crystal lies 48 meV per atom above another structure of this formula, one built by analogy with a form of CuAu₆Ga, in space group I4/mmm."]}, "run_times": {"this_property": ["r²SCAN single point with independent-particle optics (8 atoms, 448 k-points, 112-point k-mesh for the optics, 111 bands, k·p interpolation between the k-points): 76 s on 4 vCPUs (Intel Xeon)."]}}